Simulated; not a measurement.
{"formula": "BaSnO3", "space_group": "Pm-3m", "property": "electric field gradients and quadrupole couplings", "method": {"name": "r²SCAN", "program": "dft", "known_error": "In our tests on 74 crystals, 83 quadrupole couplings of various elements lay typically 10% from the measured ones, and within 25% four times in five, though small ones can be far off."}, "notes": ["The gradients are for atoms at rest. Vzz is the tensor's principal value of largest size. A coupling is the size of eQVzz/h, for the isotope's tabulated quadrupole moment Q (Stone, IAEA, INDC(NDS)-0833, 2021).", "Spin–orbit coupling is left out, which can move the gradients at and beside Sn. In our tests it moved some heavy elements' by next to nothing, and Bi's in Bi₂Se₃ by over half.", "The remaining notes are on the crystal's structure and ground state.", "The gap of an oxide of Zn, Cd, In or tetravalent Sn in r²SCAN is often half the real one."], "values": {"sites": {"Ba": {"Vzz_1e21_V_per_m2": 0.0}, "Sn": {"Vzz_1e21_V_per_m2": 0.0}, "O": {"Vzz_1e21_V_per_m2": 10.5, "asymmetry": 0.0, "Vzz_axis": "along ⟨100⟩ (towards a neighbouring Sn)", "isotope": "17O", "quadrupole_coupling_size_MHz": 6.52, "highest_NQR_line_MHz": 1.96}}}, "structure": {"cell": {"a": 4.131}, "sites": [["Ba", "1a", 0, 0, 0], ["Sn", "1b", 0.5, 0.5, 0.5], ["O", "3c", 0, 0.5, 0.5]], "relaxed_in": "r²SCAN", "starting_structure": "a calculated one from the Open Quantum Materials Database"}, "measured": ["The measured quadrupole coupling of its O atoms is 6.1 MHz, for ¹⁷O, by nuclear magnetic resonance (quoted by Kinyanjui et al., Journal of Materials Chemistry A, 2016)."], "ground_state": {"method": "r²SCAN", "program": "dft", "energy_above_hull_meV_per_atom": 0, "magnetic_order": "none"}, "notes_on_the_results": {"notes": ["Among the atoms of O, Vzz lies along 3 different directions.", "By Löwdin's projections, O's p orbital along the axis of Vzz holds 1.52 electrons, and the two across it 1.78 each on average. These counts move charge from anions to cations, so they compare only between sites with like neighbours, and to about 0.03 electron. In our tests such counts followed large changes of a gradient, but not always those of about 10%.", "The remaining notes are on the crystal's structure and ground state.", "The crystal's relaxation began in space group I4/mcm with 10 atoms in the primitive cell, and ended within 0.03 Å of the higher symmetry of space group Pm-3m."]}, "run_times": {"this_property": ["r²SCAN single point with electric field gradients (5 atoms, 9×9×9 k-mesh): 9 s on 4 vCPUs (Intel Xeon).", "r²SCAN single point (5 atoms, 9×9×9 k-mesh): 4 s on 4 vCPUs (AMD EPYC).", "Together these used 52 vCPU-seconds."]}}